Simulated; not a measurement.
{"formula": "SrCa3Ge2", "space_group": "Pmc2_1", "property": "phonon spectrum", "method": {"name": "harmonic phonons by finite displacements in r²SCAN", "program": "The DFT code for the forces and phonopy 4.13 for the interpolation, with our own scripts for the force constants and sums", "known_error": "In our tests of r²SCAN on insulators without moments, the highest optical frequency at Γ, without any longitudinal shift, was typically 1.3% from the measured one (91 crystals) and the entropy at 298 K 1.2% (62), with nine in ten within about 6 and 4%, but one soft polar mode was 30% too low."}, "notes": ["The force constants are from frozen waves at 8 distinct wavevectors, on a superlattice that is at least 9 Å across.", "The LO–TO splitting is from Born charges and ε∞ found by perturbation theory with r²SCAN.", "The optical frequencies at Γ are without the shift of the longitudinal modes.", "On a superlattice under 10 Å across the displacements may be off by 5% or more, since it has few of the long waves on which they rest.", "The sums over the modes are given whether or not the crystal survives to each temperature, and leave out anharmonicity and thermal expansion.", "An instability between the calculated wavevectors could be missed, as could a weak one to a uniform strain.", "The Debye temperature is that of a Debye spectrum with the same mean frequency, and can lie far from the usual one, which rests on the sound waves.", "The dispersion's lines are in the reciprocal axes of the conventional cell, and run from Γ up to the wave that doubles the primitive cell. A point with * is interpolated, which is least sure for the lowest branches, and can make a real mode imaginary. At ζ = 0 the longitudinal modes have their shift for that direction. On a superlattice under 10 Å across, a low mode with * can be off by half or more, as one was in our test of HfVGe.", "Wavevectors q are in the reciprocal axes of the conventional cell."], "values": {"has_imaginary_modes": false, "highest_frequency_cm-1": 228, "optical_frequencies_at_gamma_cm-1": [73, 76, 80, 84, 84, 89, 103, 105, 106, 107, 108, 113, 119, 122, 124, 127, 129, 134, 140, 147, 162, 164, 167, 185, 188, 191, 196, 201, 203, 204, 206, 214, 219], "highest_longitudinal_frequency_at_gamma_cm-1": 225, "frequencies_at_zone_boundary_cm-1": {"q = (0, 1/2, 0)": [39, 43, 50, 52, 70, 77, 86, 95, 96, 99, 103, 106, 107, 108, 118, 119, 122, 124, 128, 128, 134, 137, 146, 165, 171, 172, 179, 180, 191, 195, 206, 208, 209, 210, 215, 226], "q = (0, 0, 1/2)": [46, 46, 60, 60, 72, 72, 82, 82, 91, 91, 100, 100, 102, 102, 114, 114, 123, 123, 125, 125, 145, 145, 158, 158, 175, 175, 189, 189, 195, 195, 204, 204, 208, 208, 217, 217], "q = (1/2, 1/2, 0)": [56, 63, 66, 67, 80, 84, 87, 87, 92, 98, 103, 106, 110, 111, 112, 120, 126, 128, 129, 137, 142, 146, 147, 150, 167, 168, 169, 177, 185, 193, 200, 205, 210, 212, 224, 228], "q = (1/2, 0, 0)": [56, 63, 73, 75, 81, 81, 83, 89, 92, 93, 102, 105, 110, 112, 115, 118, 121, 130, 133, 140, 144, 145, 145, 149, 165, 165, 166, 180, 191, 195, 203, 208, 211, 212, 216, 221], "q = (0, 1/2, 1/2)": [57, 57, 64, 64, 74, 74, 77, 77, 95, 95, 104, 104, 105, 105, 118, 118, 125, 125, 126, 126, 131, 131, 150, 150, 173, 173, 185, 185, 195, 195, 207, 207, 210, 210, 219, 219], "q = (1/2, 0, 1/2)": [58, 58, 59, 59, 85, 85, 88, 88, 94, 94, 98, 98, 111, 111, 121, 121, 126, 126, 128, 128, 144, 144, 146, 146, 166, 166, 171, 171, 189, 189, 202, 202, 222, 222, 223, 223], "q = (1/2, 1/2, 1/2)": [61, 61, 61, 61, 86, 86, 89, 89, 92, 92, 98, 98, 107, 107, 109, 109, 127, 127, 134, 134, 147, 147, 148, 148, 166, 166, 170, 170, 188, 188, 202, 202, 223, 223, 226, 226]}, "dispersion_cm-1": {"(ζ, 0, 0)": {"ζ = 0": [0, 0, 0, 73, 76, 80, 84, 85, 89, 105, 106, 107, 108, 113, 114, 119, 123, 124, 129, 134, 140, 147, 151, 162, 164, 167, 185, 188, 191, 201, 203, 204, 206, 210, 216, 219], "ζ = 1/4*": [44, 50, 66, 67, 74, 77, 81, 84, 94, 102, 104, 108, 112, 115, 117, 122, 122, 122, 130, 131, 140, 145, 149, 153, 166, 167, 176, 176, 196, 198, 204, 207, 210, 211, 217, 218], "ζ = 1/2": [56, 63, 73, 75, 81, 81, 83, 89, 92, 93, 102, 105, 110, 112, 115, 118, 121, 130, 133, 140, 144, 145, 145, 149, 165, 165, 166, 180, 191, 195, 203, 208, 211, 212, 216, 221]}, "(0, ζ, 0)": {"ζ = 0": [0, 0, 0, 73, 76, 83, 84, 84, 89, 103, 105, 106, 107, 108, 119, 119, 123, 124, 127, 129, 134, 147, 149, 164, 167, 175, 185, 188, 191, 196, 201, 204, 206, 212, 214, 225], "ζ = 1/4*": [23, 23, 40, 64, 70, 79, 87, 92, 93, 101, 104, 106, 108, 112, 118, 118, 122, 125, 126, 127, 132, 145, 147, 165, 169, 174, 182, 184, 191, 196, 204, 206, 207, 212, 214, 225], "ζ = 1/2": [39, 43, 50, 52, 70, 77, 86, 95, 96, 99, 103, 106, 107, 108, 118, 119, 122, 124, 128, 128, 134, 137, 146, 165, 171, 172, 179, 180, 191, 195, 206, 208, 209, 210, 215, 226]}, "(0, 0, ζ)": {"ζ = 0": [0, 0, 0, 73, 79, 80, 84, 85, 89, 103, 106, 107, 107, 108, 113, 119, 123, 127, 129, 134, 140, 142, 151, 162, 167, 180, 188, 190, 191, 196, 203, 203, 204, 207, 214, 219], "ζ = 1/4*": [26, 32, 42, 67, 75, 76, 82, 84, 85, 103, 104, 104, 104, 107, 114, 117, 122, 123, 127, 133, 140, 145, 153, 161, 169, 180, 188, 190, 193, 196, 203, 204, 205, 211, 212, 218], "ζ = 1/2": [46, 46, 60, 60, 72, 72, 82, 82, 91, 91, 100, 100, 102, 102, 114, 114, 123, 123, 125, 125, 145, 145, 158, 158, 175, 175, 189, 189, 195, 195, 204, 204, 208, 208, 217, 217]}}, "density_of_states": {"bin_width_cm-1": 20, "percent_of_modes": [0, 1, 5, 10, 13, 15, 14, 8, 10, 7, 13, 3]}, "mean_frequency_cm-1": 135, "mean_frequency_by_element_cm-1": {"Sr": 98, "Ca": 156, "Ge": 120}, "debye_temperature_of_the_mean_frequency_K": 258, "widest_gap_cm-1": 0, "zero_point_energy_meV_per_atom": 25.0, "vibrational_free_energy_meV_per_atom": {"50 K": 24, "100 K": 19, "200 K": -4, "298 K": -38, "600 K": -188, "1000 K": -446}, "vibrational_entropy_J_per_K_mol_atoms": {"50 K": 4.7, "100 K": 14.4, "200 K": 28.9, "298 K": 38.3, "600 K": 55.4, "1000 K": 68.0}, "isochoric_heat_capacity_J_per_K_mol_atoms": {"50 K": 9.5, "100 K": 18.2, "200 K": 22.9, "298 K": 24.0, "600 K": 24.7, "1000 K": 24.9}, "isochoric_specific_heat_at_298_K_J_per_g_K": 0.407, "mean_on_site_force_constant_N_per_m": {"Sr": 56, "Ca": 64, "Ge": 69}, "rms_displacement_along_one_axis_at_298_K_Å": {"Sr": 0.115, "Ca": 0.119, "Ge": 0.107}, "rms_displacement_along_one_axis_at_0_K_Å": {"Sr": 0.047, "Ca": 0.057, "Ge": 0.047}, "rms_displacement_by_axis_at_298_K_Å": {"Sr": {"a": 0.122, "b": 0.117, "c": 0.107}, "Ca": {"a": 0.12, "b": 0.113, "c": 0.123}, "Ge": {"a": 0.105, "b": 0.104, "c": 0.111}}}, "structure": {"cell": {"a": 4.894, "b": 9.051, "c": 7.909}, "sites": [["Sr", "2a", 0, 0.071, 0], ["Ca", "2a", 0, 0.33, 0.3693], ["Ca", "2b", 0.5, 0.1798, 0.6684], ["Ca", "2b", 0.5, 0.4262, 0.0429], ["Ge", "2a", 0, 0.3563, 0.7557], ["Ge", "2b", 0.5, 0.1489, 0.2795]], "relaxed_in": "r²SCAN", "starting_structure": "a calculated one from the Alexandria database"}, "ground_state": {"method": "r²SCAN", "program": "dft", "energy_above_hull_meV_per_atom": 6, "magnetic_order": "none"}, "notes_on_the_results": {"notes": ["The zone's boundary is listed only where a wave doubles the cell. The softest mode there has 42% of its kinetic energy on Ge, 38% on Sr and 20% on Ca, and moves the atoms mostly along a.", "The spectrum has no gap wider than 6 cm⁻¹.", "The remaining notes are on the crystal's structure and ground state.", "At its size, the gap in r²SCAN is typically 20 to 40% too narrow, by our tests, and can be under half the real one."]}, "run_times": {"this_property": ["r²SCAN single point (12 atoms, 192 k-points): 44 s on 4 vCPUs (AMD EPYC).", "r²SCAN single point, 98 runs: from 21 s (12 atoms, 192 k-points) to 85 s (24 atoms, 96 k-points) on 16 vCPUs (AMD EPYC), summing to 78 min.", "r²SCAN DFPT permittivity and Born charges with their ground state (12 atoms, 108 k-points, further k-points of its own for the field's response): 61 s on 16 vCPUs (AMD EPYC).", "phonopy, phonon spectrum and thermal properties from given force constants (12 atoms): 2 s on 4 vCPUs (AMD EPYC).", "phonopy, phonon density of states from given force constants (12 atoms): 1 s on 4 vCPUs (AMD EPYC).", "phonopy, phonon dispersion from given force constants (12 atoms): 2 s on 4 vCPUs (AMD EPYC).", "Together these used 21 vCPU-hours."]}}